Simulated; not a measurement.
{"formula": "K3B6O10Br", "space_group": "R3m", "property": "point defect", "of": {"defect": "Br on O's site", "site": ["O", "9b", 0.2222, 0.7778, 0.4928]}, "method": {"name": "r²SCAN supercell at one k-point, searched from several starting structures in PBEsol, corrected for its size, and set against HSE06's band edges", "program": "VASP 6.6.1, with our DFT code for the band edges and the permittivity, and pydefect 0.10.1 for the correction"}, "notes": ["The remaining notes are on the crystal's structure and ground state.", "The gap in r²SCAN is typically 20 to 30% too narrow, by our tests."], "structure": {"cell": {"a": 10.114, "c": 8.859}, "sites": [["K", "9b", 0.1527, 0.8473, 0], ["B", "9b", 0.1501, 0.8499, 0.5538], ["B", "9b", 0.2461, 0.7539, 0.3359], ["O", "3a", 0, 0, 0.6624], ["O", "9b", 0.2222, 0.7778, 0.4928], ["O", "18c", 0.1002, 0.4328, 0.2572], ["Br", "3a", 0, 0, 0.2205]], "relaxed_in": "r²SCAN", "starting_structure": "a measured one from the Crystallography Open Database"}, "values": {"host_band_gap_eV": 6.65, "stable_charges": [1, -1], "transition_levels": [{"charges": "+1/-1", "above_valence_band_eV": 4.15, "below_conduction_band_eV": 2.5}], "formation_energy_with_fermi_level_at_valence_band_top_eV": {"+1": -0.01, "0": 4.83, "-1": 8.29}, "formation_energy_with_fermi_level_in_mid_gap_eV": 3.31, "growth_for_these_energies": {"favours_the_defect": "most", "chemical_potentials_from_elements_at_0_K_eV": {"Br": -1.99, "O": -4.17}, "in_equilibrium_with": ["solid KBr from the Materials Project", "solid K₅B₁₉O₃₁ from the Materials Project", "solid B₆O from the Materials Project"]}, "opposite_growth": {"chemical_potentials_from_elements_at_0_K_eV": {"Br": -1.24, "O": -1.1}, "in_equilibrium_with": ["O₂ gas at 1000 K and 1 bar", "solid K₂B₄O₇ from the Materials Project"], "adds_to_formation_energy_eV": 2.33}}, "ground_state": {"method": "r²SCAN", "program": "our DFT code", "energy_above_hull_meV_per_atom": 0, "magnetic_order": "none"}, "notes_on_the_results": {"notes": ["Charges from +1 to −1 were calculated, in a supercell of 80 atoms whose images lie 10.1 Å apart. There, at one mean-value k-point, away from Γ, VASP relaxed 14 defect structures with PBEsol, and then, with r²SCAN, the best at each charge that the defect held. A relaxation stops, often at its first step in the second functional, once it is predicted to gain under 4 meV more in the first or 8 meV in the second, and that gain is counted. One that runs out of steps may have up to 50 meV left. The size correction (after Kumagai and Oba) uses a static permittivity of 4.9 to 5.1 by axis. Of three sites it is on the one that is lowest at a charge of +1, by 0.13 and 3.09 eV in PBEsol. Its other charges were started only there, and on another site its levels may differ.", "Aligned by the mean electrostatic potential, HSE06's valence-band top lies 0.49 eV below r²SCAN's, and its conduction-band bottom 0.23 eV above r²SCAN's, whose gap is 5.93 eV with the supercell's settings. Unless it is said below, a deep level stays put while those edges move, so its depth changes by that edge's shift.", "The level (+1/−1) takes more than one electron at once (negative U), and there the charge 0 lies 0.69 eV higher.", "At a charge of +1, it has 1 B at 1.94 Å, where O had 2 B at 1.37 to 1.45 Å (of which 1 B is now 2.68 Å away), and lies 0.8 Å off the site, and one B atom has moved 0.7 Å away from the defect's site. At a charge of −1, it has 1 B at 2.48 Å and 3 K at 2.89 to 3.04 Å, where O had 2 B at 1.37 to 1.45 Å and 2 K at 2.85 Å (of which 1 B is now 3.28 Å away), and lies 2.0 Å off the site, and one Br atom has moved 1.1 Å away from the defect's site.", "Br₂ and O₂ are taken as no richer than at 1000 K and 1 bar, and all else is at 0 K. With the Fermi level less than 0.01 eV above the valence-band top its energy is below zero, so it would form until it had pushed the Fermi level back. The supercell's shape and volume were held, and the strain around this Br reaches its images, so the formation energies may be too high or too low.", "At a charge of −1 it has moved so far that it is really an interstitial beside a vacancy. Only the nearest neighbours are listed, so longer bonds may be left out. HSE06 often makes so wide a gap too narrow, by a few tenths of an eV or, in the widest, by over 2 eV, so levels may lie further from one edge or both than is given, and one just inside the true gap may be missed. The edges' error also passes into the formation energies of charged states, and of those with a shallow or localised carrier."], "on_the_method": {"known_error": "This sort of defect wasn't checked systematically, but donors' levels deeper than 0.1 eV were 0.4 eV from measured ones on average, and anion vacancies' 0.6 eV; formation energies were 0.5 eV off for Schottky and Frenkel pairs, nearly all in halides, and a like calculation of neutral oxygen vacancies was 0.8 eV off."}}, "run_times": {"this_property": ["Our DFT code, r²SCAN single point (20 atoms, 54 k-points): 11 s on 4 vCPUs (AMD EPYC).", "Our DFT code, HSE06 single point (20 atoms, 3×3×3 k-mesh): 18 s on 16 vCPUs (Intel Xeon).", "Our DFT code, r²SCAN single point with band energies (20 atoms, 100 k-points, bands at 4 k-points): 15 s on 4 vCPUs (Intel Xeon).", "Our DFT code, r²SCAN DFPT Γ-point phonons, permittivity and Born charges with their ground state (20 atoms, 54 k-points, further k-points of its own for the field's response): 35 s on 16 vCPUs (AMD EPYC).", "pydefect, finite-size charge corrections, 13 runs: 2 to 4 s each on 4 vCPUs, summing to 33 s.", "Its runs, timed or not, include those on the perfect crystal, and any on an element, but not those behind its hull of competing phases."]}}